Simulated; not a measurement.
{"formula": "Bi12GeO20", "space_group": "I23", "property": "relaxed structure and ground state", "method": {"name": "vdW-DF2", "program": "VASP 6.6.1", "in_general": "The crystal is relaxed with density functional theory in VASP, a plane-wave PAW code, using vdW-DF2, a nonlocal van der Waals functional, with spin. DFT starts from a learned potential's guess (PET-MAD or PET-OMat) where that lies near the starting structure, and from the starting structure too where the guess goes far. A few collinear magnetic orders are tried wherever a moment survives, and the relaxation keeps the starting symmetry unless such an order lowers it. All this is at 0 K, for perfectly ordered crystals, without zero-point energy, spin–orbit coupling or a Hubbard U. VASP gives the energies, forces and stresses, and our own optimiser moves the atoms and the cell, with the stress corrected for the finite cutoff.", "caveats": ["Spin–orbit coupling, which is left out, may narrow this gap. In our tests on 266 insulators with bismuth, pooled over methods from PBE and r²SCAN to hybrids and G₀W₀, it took 0.45 eV off the gap in the median, and up to 1.7."]}, "structure": {"cell": {"a": 10.548}, "sites": [["Bi", "24f", 0.016, 0.1787, 0.6826], ["Ge", "2a", 0, 0, 0], ["O", "8c", 0.1002, 0.1002, 0.1002], ["O", "8c", 0.3063, 0.3063, 0.3063], ["O", "24f", 0.013, 0.3677, 0.2522]], "relaxed_in": "vdW-DF2", "starting_structure": "a measured one from the Crystallography Open Database", "before_relaxation": {"space_group": "I23", "cell": {"a": 10.145}, "sites": [["Bi", "24f", 0.0157, 0.1759, 0.6816], ["Ge", "2a", 0, 0, 0], ["O", "8c", 0.0977, 0.0977, 0.0977], ["O", "8c", 0.3019, 0.3019, 0.3019], ["O", "24f", 0.0145, 0.3655, 0.2477]]}}, "values": {"volume_Å3_per_atom": 17.78, "density_g_per_cm3": 8.21, "formation_energy_eV_per_atom": -1.437, "band_gap_eV": 2.38, "least_direct_gap_eV": 2.67, "magnetic_order": "none"}, "measured": ["Measured at an unlisted temperature: a = 10.145 Å (Abrahams et al., Journal of Chemical Physics 47, 4034, 1967; COD 1534137). The relaxed volume is 12.4% larger. In the measured cell, the relaxed fractional coordinates put every atom within 0.08 Å of its measured place."], "notes_on_the_results": {"notes": ["Relaxed Bi₁₂GeO₂₀: space group I23, 33 atoms in the primitive cell, 17.78 Å³ per atom, 8.21 g/cm³", "Neighbours: Bi has 5 O (3 at 2.13 to 2.29 and 2 at 2.69 to 2.73 Å) [1 more O at 3.25 Å]. Ge has 4 O at 1.83 Å [GeO₄ tetrahedron]. O1 has 1 Ge at 1.83 Å and 3 Bi at 2.73 Å. O2 has 3 Bi at 2.29 Å. O3 has 3 Bi (1 at 2.13, 1 at 2.29 and 1 at 2.69 Å, the nearest two 121° apart). The shortest Bi–Bi distance is 3.78 Å and Bi–Ge 3.85 Å.", "Formation energy: −1.437 eV per atom, from rhombohedral Bi (space group R-3m), Ge (space group Fd-3m) and O₂ molecules.", "Magnetism: no moments survive from a start with parallel spins.", "Band gap (vdW-DF2): 2.38 eV, indirect, from Γ to H. The least direct gap is 2.67 eV, at a point near k = (0.67, 0.07, 0). Spin–orbit coupling, which is left out, may narrow this gap. In our tests on 266 insulators with bismuth, pooled over methods from PBE and r²SCAN to hybrids and G₀W₀, it took 0.45 eV off the gap in the median, and up to 1.7. Here k is in the reciprocal axes of the conventional cell."]}, "run_times": {"this_calculation": ["VASP, vdW-DF2 single point (33 atoms, 2×2×2 k-mesh, spin-polarised, light settings): 3.4 min on 32 vCPUs (AMD EPYC).", "The learned potential PET-OMat, finite-difference Hessian to precondition DFT's relaxation, 2 runs (33 atoms): 12 s each on 4 vCPUs (AMD EPYC).", "VASP, vdW-DF2 relaxation, 2 runs (33 atoms): 7.3 min (32 k-points, 3 steps) and 17 min (2×2×2 k-mesh, 4 steps) on 32 vCPUs.", "VASP, vdW-DF2 single point with band energies (33 atoms, 3×3×3 k-mesh, bands at 68 k-points): 15 min on 32 vCPUs (Intel Xeon).", "Together these used 23 vCPU-hours."]}}